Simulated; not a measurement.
{"formula": "MnCoAs", "space_group": "Pnma", "property": "orbital make-up of the electronic states", "method": {"name": "r²SCAN, with Löwdin's projections of the states", "program": "our DFT code", "known_error": "In our tests on 61 crystals, our DFT code and VASP agreed within 0.05 eV on a centre and 1 point on a share nine times in ten, but another choice of orbitals often changes a share by 10 to 60% of itself, and typically moves a centre by 0.1 eV, or by 0.3 for an early metal's d and 0.7 for a metal's p."}, "notes": ["Our DFT code projects the states on free atoms' orbitals, made orthogonal by Löwdin's method, and our own script averages over energy, so counts and shares are approximate.", "A shell's centre is the mean energy of the middle 80% of its filled states, over all its element's atoms, and its marks are the means around their 10% and 90% points. Its count includes its share of the bonds, so a formally empty shell has one too.", "Energies are from the Fermi level, and states are counted down to −12 eV, or −17 for As 4s and As 4p. A shell may have gaps between its marks, so its centre is a mean and needn't be a level. Weight in a distant band can pull a mark far out, and the centre too.", "Densities of states are of both spins, and are converged to about 5%, except beside narrow peaks and in dips. Those at the Fermi level are averaged over about 0.1 eV, so beside a steep edge they take in its tail.", "The rest of the states lies in shells that aren't named, such as most elements' outer s, or in no orbital, as between the atoms. Most metals' empty p shells aren't projected on, so their neighbours' counts and shares take in part of that weight.", "The remaining notes are on the crystal's structure and ground state.", "A real form can lie above another if it is made at high pressure or temperature. DFT can also misrank two forms, as r²SCAN puts rutile above anatase, and hcp Co above bcc.", "r²SCAN puts the magnetic metals Cr, Fe and Co too low in energy beside many of their compounds, so one that has been made can seem unstable, most of all where that element is among its competing phases.", "r²SCAN can give a metal moments that are too large, or that the real one lacks, and can choose the wrong order.", "r²SCAN's large moments on Mn made several metals' volumes over 5% too large in our tests."], "values": {"filled_shells": {"Mn 3d": {"electrons_per_atom": 5.6, "centre_eV": -3.1, "lower_mark_eV": -5.1, "upper_mark_eV": -1.1}, "Co 3d": {"electrons_per_atom": 8.0, "centre_eV": -1.93, "lower_mark_eV": -4.3, "upper_mark_eV": -0.6}, "As 4s": {"electrons_per_atom": 1.6, "centre_eV": -12.7, "lower_mark_eV": -13.6, "upper_mark_eV": -8.7}, "As 4p": {"electrons_per_atom": 4.0, "centre_eV": -5.04, "lower_mark_eV": -7.1, "upper_mark_eV": -1.8}}, "states_at_the_fermi_level_per_eV_per_atom": 0.26, "mean_states_per_eV_per_atom_in_ranges_from_the_fermi_level": {"−1.5 to 0 eV": 0.96, "−0.3 to 0 eV": 0.33, "0 to 0.3 eV": 0.25, "0 to 1.5 eV": 0.6}, "shares_at_the_fermi_level_percent": {"Co 3d": 54, "Mn 3d": 29, "As 4p": 10, "As 4s": 2, "the rest": 5}, "states_at_the_fermi_level_per_eV_per_atom_of_its_element": {"Mn 3d": 0.22, "Co 3d": 0.41, "As 4s": 0.014, "As 4p": 0.077}}, "structure": {"cell": {"a": 6.278, "b": 3.668, "c": 6.921}, "sites": [["Mn", "4c", 0.0274, 0.25, 0.1745], ["Co", "4c", 0.1374, 0.25, 0.5628], ["As", "4c", 0.264, 0.25, 0.8757]], "relaxed_in": "r²SCAN", "starting_structure": "a calculated one from the Materials Project"}, "ground_state": {"method": "r²SCAN", "program": "our DFT code", "energy_above_hull_meV_per_atom": 37, "magnetic_order": "ferrimagnetic"}, "notes_on_the_results": {"notes": ["Within 1.5 eV of the Fermi level the density of states, per eV and atom and averaged over about 0.1 eV, is highest (1.46) at the lower end of that range. Within 1.5 eV of the Fermi level it is lowest (0.24) at +0.05 eV.", "The remaining notes are on the crystal's structure and ground state.", "The crystal lies 37 meV per atom above another structure of this formula, one built by analogy in space group P4/nmm."]}, "run_times": {"this_property": ["Our DFT code, r²SCAN single point with density of states (12 atoms, 300 k-points, 1,980-point k-mesh for the density of states, spin-polarised): 75 s on 16 vCPUs (AMD EPYC)."]}}